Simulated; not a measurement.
{"title": "The resistivity that dilute B adds to NiAl", "method": "Plane-wave PAW DFT in our DFT code, at 570 eV with a Fermi–Dirac smearing of 0.1 eV. In a small cell of 64 sites, r²SCAN relaxed each defect from one or more shaken starts with no symmetry, and the lowest end was searched for lower electronic and magnetic states in each functional but LAK, which is run without spin, and only where r²SCAN finds no moment. A moment that gains under 0.01 eV is dropped. That form, and up to two within 0.2 eV of it, were then relaxed with their symmetry held in a large cell of 216 sites at the crystal's own lattice, which chose between them. The resistivity is that of a lone defect in the infinite metal, to all orders in the large cell's self-consistent potential (on 3×3×3 k-points), and is averaged over its equivalent sites and orientations. One at.% is one defect for each 100 of the crystal's atoms. PBEsol, RPBE and LAK take the same structure, scaled to their own volume of the crystal. It's the cold, dilute limit, with no phonons, clusters or Kondo effect, and with no spin–orbit coupling unless that is named.", "our tests": "In our r²SCAN tests on about ten symmetric defects in six good metals, a denser mesh or a smearing of 0.04 eV changed the resistivity by at most 2%, and a cell of half the size by at most 4% (or 5% for one very weak scatterer). On 28 impurities' places, about twice as many fresh starts of the same kinds found nothing lower by more than about 0.01 eV, but other kinds of start often did. The functionals' spread is no bound on the error. Every guest between the sites also had a separate search, which began with it in a host atom's place. That found a lower form for about one in twelve, all in compounds, and their records give that form or tell of it. About half of all the guests between the sites also had a wider search in VASP, which led to a form lower than ours for about 4% of them, so some of the rest probably have one too. Where H, B, C, N, O, F, P, S, Cl or Ar stands for a host atom, it was also searched from farther off that site. That found a lower form or pair at about one site in five, as their records say. Other guests had that search only in a few roomy hosts. About 600 of the searched sites also had a wider search in VASP, which led to a still lower form or pair at about 4% of them, so some of the rest probably have one too.", "lab check": "This method passed its lab check on elemental metals. The main method differed from the measured residual resistivities of 67 solutes and vacancies, in 12 elemental metals, by 30% on average, where our limit for passing is 35%. The 6 vacancies were off by a factor of 1.6 on average (5 too high), and the 12 solutes in cobalt by a factor of 1.6 on average (11 too low). The worst was a magnetic solute, too low by a factor of 4.9 in r²SCAN, but within a quarter in three other functionals. The main method differed from 6 less certain values, among them Ru's only two, by a factor of 2.3 on average. We found no measurement for Rh, Ir or a compound.", "host": {"formula": "NiAl", "structure": "CsCl type", "space group": "Pm-3m (221)", "a, b and c in r²SCAN, Å": [2.864, 2.864, 2.864]}, "defects": [{"defect": "B between the sites", "the added resistivity in the dilute limit, in µΩ·cm per at.%, as a mean over directions": {"r²SCAN": 6.74, "PBEsol": 6.63, "RPBE": 6.71, "LAK": 6.94}, "the methods' range, as % of their mean": 5, "that resistivity from the small cell, in r²SCAN": {"relaxed": 6.65}, "the relaxed defect, in r²SCAN": {"nearest atoms' distances from it, Å (and those of their sites in the perfect crystal)": ["2 Ni at 1.79 (1.43)", "4 Al at 2.13 (2.03)"], "largest move of a host atom, Å": 0.35, "swelling of the crystal at a fixed number of sites, Å³, from the stress": 12.6, "Bader charge, e": -1.8, "host atoms' median Bader charges, e": {"Ni": -1.94, "Al": 1.95}}, "search": {"starts": 5, "of which ended in this form": 2, "next lowest ends, in r²SCAN": [{"eV higher, in the large cell": 0.1, "nearest atoms": {"Ni": 4, "Al": 2}, "shortest distance, Å": 1.86}, {"eV higher, in the large cell": 0.15, "nearest atoms": {"Ni": 4, "Al": 2}, "shortest distance, Å": 1.94}]}}, {"defect": "B on the Ni site", "the added resistivity in the dilute limit, in µΩ·cm per at.%, as a mean over directions": {"r²SCAN": 5.15, "PBEsol": 5.06, "RPBE": 5.1, "LAK": 5.3}, "the methods' range, as % of their mean": 5, "that resistivity from the small cell, in r²SCAN": {"relaxed": 5.39, "with the host's atoms left on their sites": 4.28}, "the relaxed defect, in r²SCAN": {"nearest atoms' distances from it, Å (and those of their sites in the perfect crystal)": ["8 Al at 2.44 (2.48)", "6 Ni at 2.90 (2.86)"], "largest move of a host atom, Å": 0.04, "swelling of the crystal at a fixed number of sites, Å³, from the stress": -2.7, "Bader charge, e": -1.97, "host atoms' median Bader charges, e": {"Ni": -1.94, "Al": 1.94}}, "search": {"starts": 6, "of which ended in this form": 6}}, {"defect": "B on the Al site", "the added resistivity in the dilute limit, in µΩ·cm per at.%, as a mean over directions": {"r²SCAN": 3.53, "PBEsol": 3.25, "RPBE": 3.19, "LAK": 3.86}, "the methods' range, as % of their mean": 19, "that resistivity from the small cell, in r²SCAN": {"relaxed": 3.15, "with the host's atoms left on their sites": 0.743}, "the relaxed defect, in r²SCAN": {"nearest atoms' distances from it, Å (and those of their sites in the perfect crystal)": ["8 Ni at 2.27 (2.48)"], "largest move of a host atom, Å": 0.21, "swelling of the crystal at a fixed number of sites, Å³, from the stress": -7.2, "Bader charge, e": -0.28, "host atoms' median Bader charges, e": {"Ni": -1.93, "Al": 1.93}}, "search": {"starts": 6, "of which ended in this form": 6}, "doubts": ["Some of these results are doubtful; see the notes after them."], "notes_on_the_results": {"doubts": ["In r²SCAN, PBEsol and RPBE the program warns that the defect's disturbance fills the supercell."]}}], "where it sits": {"about": "Each place's energy over the lowest one's, in eV, with any host atom that it replaces returned to the crystal. Vibrations are left out, and this doesn't say how much dissolves. The energies depend on the host's chemical potentials, and are given at the two outer bounds, where one of its own point defects costs nothing. A compound that forms a second phase first can stop an eV or more short of either. A functional is left out if those defects lack it, or if in it they would form by themselves. A place that is lowest at both bounds is lowest at any composition, and otherwise these don't settle it.", "at the bound that is rich in Ni": {"between the sites": {"r²SCAN": 1.89, "PBEsol": 1.92, "RPBE": 1.53}, "on the Ni site": {"r²SCAN": 1.7, "PBEsol": 1.71, "RPBE": 1.5}, "on the Al site": {"r²SCAN": 0.0, "PBEsol": 0.0, "RPBE": 0.0}}, "at the bound that is rich in Al": {"between the sites": {"r²SCAN": 1.22, "PBEsol": 1.21, "RPBE": 0.93}, "on the Ni site": {"r²SCAN": 0.0, "PBEsol": 0.0, "RPBE": 0.0}, "on the Al site": {"r²SCAN": 0.35, "PBEsol": 0.28, "RPBE": 0.31}}, "halfway between those": {"between the sites": {"r²SCAN": 1.38, "PBEsol": 1.43, "RPBE": 1.08}, "on the Ni site": {"r²SCAN": 0.67, "PBEsol": 0.71, "RPBE": 0.6}, "on the Al site": {"r²SCAN": 0.0, "PBEsol": 0.0, "RPBE": 0.0}}}, "series": ["The resistivity of B between the sites in conductors for wiring", "The resistivity of foreign atoms between the sites of NiAl", "The resistivity of B in place of an atom in conductors for wiring", "The resistivity of foreign atoms on the Ni site of NiAl", "The resistivity of foreign atoms on the Al site of NiAl"], "structures, in r²SCAN": {"crystal": {"primitive vectors, Å": [[2.864, 0.0, 0.0], [0.0, 2.864, 0.0], [0.0, 0.0, 2.864]], "atoms, Å": ["Ni 0 0 0", "Al 1.432 1.432 1.432"], "supercell, in primitive vectors": [[3, 3, 3], [-3, 3, -3], [-3, -3, 3]]}, "B between the sites": {"place in the crystal, Å": [0.0, 0.0, 1.432], "nearest atoms, from there": ["B 0 0 0", "Ni 0 0 -1.785", "Ni 0 0 1.785", "Al -1.507 1.507 0", "Al 1.507 1.507 0", "Al 1.507 -1.507 0", "Al -1.507 -1.507 0", "Ni 2.854 0 -1.464", "Ni 0 -2.854 1.464", "Ni 2.854 0 1.464", "Ni -2.854 0 -1.464", "Ni -2.854 0 1.464", "Ni 0 2.854 -1.464", "Ni 0 2.854 1.464", "Ni 0 -2.854 -1.464", "Al 1.472 -1.472 2.941", "Al 1.472 -1.472 -2.941", "Al -1.472 -1.472 2.941", "Al -1.472 1.472 2.941", "Al 1.472 1.472 2.941", "Al 1.472 1.472 -2.941", "Al -1.472 -1.472 -2.941", "Al -1.472 1.472 -2.941"]}, "B on the Ni site": {"place in the crystal, Å": [0.0, 0.0, 0.0], "nearest atoms, from there": ["B 0 0 0", "Al 1.408 -1.408 -1.408", "Al -1.408 1.408 1.408", "Al 1.408 1.408 1.408", "Al 1.408 1.408 -1.408", "Al 1.408 -1.408 1.408", "Al -1.408 -1.408 -1.408", "Al -1.408 -1.408 1.408", "Al -1.408 1.408 -1.408", "Ni 2.904 0 0", "Ni -2.904 0 0", "Ni 0 0 2.904", "Ni 0 0 -2.904", "Ni 0 2.904 0", "Ni 0 -2.904 0", "Ni 0 2.84 -2.84", "Ni 0 -2.84 2.84", "Ni 0 -2.84 -2.84", "Ni 2.84 2.84 0", "Ni 2.84 -2.84 0", "Ni 2.84 0 2.84", "Ni 2.84 0 -2.84", "Ni -2.84 0 2.84", "Ni -2.84 2.84 0", "Ni 0 2.84 2.84", "Ni -2.84 -2.84 0", "Ni -2.84 0 -2.84"]}, "B on the Al site": {"place in the crystal, Å": [1.432, 1.432, 1.432], "nearest atoms, from there": ["B 0 0 0", "Ni 1.311 -1.311 -1.311", "Ni 1.311 1.311 -1.311", "Ni 1.311 -1.311 1.311", "Ni -1.311 -1.311 -1.311", "Ni -1.311 -1.311 1.311", "Ni -1.311 1.311 -1.311", "Ni -1.311 1.311 1.311", "Ni 1.311 1.311 1.311", "Al 2.913 0 0", "Al -2.913 0 0", "Al 0 0 2.913", "Al 0 0 -2.913", "Al 0 2.913 0", "Al 0 -2.913 0", "Al 0 2.837 -2.837", "Al 0 -2.837 2.837", "Al 0 -2.837 -2.837", "Al 2.837 2.837 0", "Al 2.837 -2.837 0", "Al 2.837 0 2.837", "Al 2.837 0 -2.837", "Al -2.837 0 2.837", "Al -2.837 2.837 0", "Al 0 2.837 2.837", "Al -2.837 -2.837 0", "Al -2.837 0 -2.837"]}}, "run_times": ["r²SCAN relaxation of the perfect crystal in our DFT code (2 atoms): 6 s on 8 vCPUs (AMD EPYC).", "r²SCAN relaxations from several starts, without symmetry, in our DFT code, 3 runs (64 to 65 atoms): 789 to 1,670 s each on 16 vCPUs (AMD EPYC, Intel Xeon).", "r²SCAN relaxation in our DFT code, 5 runs (216 to 217 atoms): 54 to 506 s each on 16 vCPUs (AMD EPYC, Intel Xeon).", "r²SCAN search for lower electronic states in our DFT code, 3 runs (64 to 65 atoms): 163 to 349 s each on 16 vCPUs (AMD EPYC, Intel Xeon).", "PBEsol stresses of the perfect crystal, for its volume, in our DFT code (2 atoms): 8 s on 8 vCPUs (AMD EPYC).", "PBEsol search for lower electronic states in our DFT code, 3 runs (64 to 65 atoms): 59 to 88 s each on 16 vCPUs (AMD EPYC, Intel Xeon 6975P-C).", "RPBE stresses of the perfect crystal, for its volume, in our DFT code (2 atoms): 9 s on 8 vCPUs (AMD EPYC).", "RPBE search for lower electronic states in our DFT code, 3 runs (64 to 65 atoms): 96 to 212 s each on 16 vCPUs (AMD EPYC, Intel Xeon).", "r²SCAN residual resistivity in our DFT code, 8 runs (64 to 217 atoms): 26 to 393 s each on 16 vCPUs (AMD EPYC, Intel Xeon, Intel Xeon 6975P-C).", "PBEsol residual resistivity in our DFT code, 3 runs (216 to 217 atoms): 120 to 284 s each on 16 vCPUs (AMD EPYC, Intel Xeon).", "RPBE residual resistivity in our DFT code, 3 runs (216 to 217 atoms): 130 to 288 s each on 16 vCPUs (AMD EPYC, Intel Xeon 6975P-C, Intel Xeon Platinum 8559C).", "LAK stresses of the perfect crystal, for its volume, in our DFT code (2 atoms): 10 s on 8 vCPUs (AMD EPYC).", "LAK residual resistivity in our DFT code, 3 runs (216 to 217 atoms): 297 to 394 s each on 16 vCPUs (Intel Xeon).", "r²SCAN single point on the perfect supercell in our DFT code, 2 runs (64 to 216 atoms): 8 to 15 s each on 16 vCPUs (AMD EPYC).", "PBEsol single point on the perfect supercell in our DFT code (216 atoms): 15 s on 16 vCPUs (AMD EPYC).", "RPBE single point on the perfect supercell in our DFT code (216 atoms): 14 s on 16 vCPUs (AMD EPYC).", "r²SCAN stresses of the perfect crystal, for its volume, in our DFT code (2 atoms): 9 s on 8 vCPUs (AMD EPYC)."]}